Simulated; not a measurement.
{"material": "amorphous Al₀.₆Hf₀.₄O₁.₀₃N₀.₄₄ on GaN", "family": "amorphous insulators on GaN and silicon carbide", "design": {"channel": "GaN", "host": "Al", "guest": "Hf", "share": 0.4, "nitrogen": 0.3}, "what": "one periodic stack of amorphous Al₀.₆Hf₀.₄O₁.₀₃N₀.₄₄ and GaN(0001), with two interfaces", "formula": "Al30Ga120Hf20H18N144O58", "method": "Quenched from the melt with the learned potential PET-MAD, and partly relaxed in r²SCAN with the channel's inner planes held. The barriers use this stack's line-up, HSE06 edges for the channel, and dielectric-dependent PBE0 edges for the vibrating glass. The channel is two mirrored halves, whose backs are capped with hydrogen and face each other across a gap.", "check_against_measurements": {"summary": "Barriers for holes were compared with 18 photoemission values from three groups, mostly of simple oxides on GaN. A change of insulator within one group's values was 0.63 eV off, against 1.03 eV for predicting no change, but among the metal oxides alone it was hardly better than predicting no change. Barriers for electrons failed the same check (1.6 eV off, no better than no change), and oxynitrides, the interface's own dipole and the other properties are unchecked.", "properties": {"barrier for holes": {"bar": "missed, with an error in a change of 0.63 eV, where 0.5 was allowed and predicting no change gives 1.03", "least_change_taken_as_resolved": "0.65 eV"}}, "failed": {"barrier for electrons": "an error in a change of 1.63 eV, against a bar of 0.50 and 1.60 for predicting no change"}}, "known_limit": "Against 12 measured cases on GaN and SiC, ten of this method's conduction edges were within about 0.8 eV, as often high as low. MgO's was about 3 eV too low, and that of an oxide of Al and Ti 1.5 eV too high. So a change in the barrier for electrons between insulators was no better than predicting none.", "caveats": ["By our own rule, a cell is partly crystallised if its cations' strongest Bragg peak is over half a perfect crystal's. Glassy ones have 0.15 to 0.4 of it, and some lie between.", "The hybrid's gaps of these glasses can miss those of real films by about 2 eV either way. Silica's is 9.9 eV against a measured 8.9 (Afanas'ev and Stesmans, 2000), and MgO's barriers on GaN are 2.3 eV for holes and 0.1 for electrons, against a measured 1.2 and 2.8 (Supardan and colleagues, 2019)."], "against_photoemission": "This very pair wasn't compared. In the check's Al₂O₃ on GaN, the insulator's conduction edge over the channel's valence edge is 0.13 eV above the median of 3 series of measurements (whose values span 0.8 eV), and the barrier for holes is within 0.1 eV of the median of 2 series of measurements (whose values span 0.8 eV). In the check's Al₀.₆₄Ti₀.₃₆O₁.₆₈ on GaN, the insulator's conduction edge over the channel's valence edge is 1.55 eV above one group's measured value, and the barrier for holes is 0.66 eV above one group's measured value. Nitrogen moves the valence edge, and this design may miss by another amount.", "quench_ps": 13.8, "partly_crystallised": false, "strongest_bragg_peak_of_the_cations": 0.205, "barriers_ev": {"electrons": 1.864, "holes": 0.003}, "r2scan_gap_at_one_k_point_ev": 1.734, "largest_force_left_ev_angstrom": 0.131, "structure_from_learned_potential": {"lattice_angstrom": [[9.567, 5.524, 0.0], [-9.567, 5.524, 0.0], [0.0, 0.0, 46.257]], "sites_fractional": [["Ga", 0.0106, 0.505, 0.6081], ["Ga", 0.1727, 0.839, 0.6074], ["Ga", 0.0036, 0.0007, 0.6065], ["Ga", 0.1716, 0.3329, 0.6055], ["Ga", 0.3382, 0.6758, 0.6059], ["Ga", 0.3354, 0.1696, 0.6038], ["Ga", 0.5037, 0.5129, 0.6055], ["Ga", 0.674, 0.842, 0.609], ["Ga", 0.5039, 0.0071, 0.6072], ["Ga", 0.6685, 0.3374, 0.6043], ["Ga", 0.8377, 0.6698, 0.606], ["Ga", 0.8433, 0.1763, 0.6103], ["N", 0.1706, 0.6704, 0.5923], ["N", 0.3375, 0.0036, 0.5919], ["N", 0.1675, 0.1668, 0.5918], ["N", 0.3338, 0.5047, 0.5931], ["N", 0.507, 0.8407, 0.5934], ["N", 0.5014, 0.342, 0.592], ["N", 0.6737, 0.6763, 0.5926], ["N", 0.8393, 0.0078, 0.5947], ["N", 0.6742, 0.1705, 0.5933], ["N", 0.8415, 0.5039, 0.5932], ["N", 0.0032, 0.8358, 0.5925], ["N", 0.0063, 0.3373, 0.5932], ["Ga", 0.1666, 0.6668, 0.5505], ["Ga", 0.3337, 0.9995, 0.5501], ["Ga", 0.1662, 0.1662, 0.5498], ["Ga", 0.3331, 0.5006, 0.5503], ["Ga", 0.5015, 0.8347, 0.5509], ["Ga", 0.5002, 0.3347, 0.5499], ["Ga", 0.6682, 0.6688, 0.5504], ["Ga", 0.8338, 0.0013, 0.5515], ["Ga", 0.668, 0.1663, 0.5509], ["Ga", 0.8353, 0.501, 0.5505], ["Ga", 0.0007, 0.8337, 0.5505], ["Ga", 0.9998, 0.3335, 0.5508], ["N", 0.0, 0.5, 0.5366], ["N", 0.1667, 0.8333, 0.5366], ["N", 0.0, 0.0, 0.5366], ["N", 0.1667, 0.3333, 0.5366], ["N", 0.3333, 0.6667, 0.5366], ["N", 0.3333, 0.1667, 0.5366], ["N", 0.5, 0.5, 0.5366], ["N", 0.6667, 0.8333, 0.5366], ["N", 0.5, 0.0, 0.5366], ["N", 0.6667, 0.3333, 0.5366], ["N", 0.8333, 0.6667, 0.5366], ["N", 0.8333, 0.1667, 0.5366], ["Ga", 0.0, 0.5, 0.4943], ["Ga", 0.1667, 0.8333, 0.4943], ["Ga", 0.0, 0.0, 0.4943], ["Ga", 0.1667, 0.3333, 0.4943], ["Ga", 0.3333, 0.6667, 0.4943], ["Ga", 0.3333, 0.1667, 0.4943], ["Ga", 0.5, 0.5, 0.4943], ["Ga", 0.6667, 0.8333, 0.4943], ["Ga", 0.5, 0.0, 0.4943], ["Ga", 0.6667, 0.3333, 0.4943], ["Ga", 0.8333, 0.6667, 0.4943], ["Ga", 0.8333, 0.1667, 0.4943], ["N", 0.1667, 0.6667, 0.4804], ["N", 0.3333, 1.0, 0.4804], ["N", 0.1667, 0.1667, 0.4804], ["N", 0.3333, 0.5, 0.4804], ["N", 0.5, 0.8333, 0.4804], ["N", 0.5, 0.3333, 0.4804], ["N", 0.6667, 0.6667, 0.4804], ["N", 0.8333, 1.0, 0.4804], ["N", 0.6667, 0.1667, 0.4804], ["N", 0.8333, 0.5, 0.4804], ["N", 0.0, 0.8333, 0.4804], ["N", 1.0, 0.3333, 0.4804], ["Ga", 0.1667, 0.6667, 0.4381], ["Ga", 0.3333, 1.0, 0.4381], ["Ga", 0.1667, 0.1667, 0.4381], ["Ga", 0.3333, 0.5, 0.4381], ["Ga", 0.5, 0.8333, 0.4381], ["Ga", 0.5, 0.3333, 0.4381], ["Ga", 0.6667, 0.6667, 0.4381], ["Ga", 0.8333, 1.0, 0.4381], ["Ga", 0.6667, 0.1667, 0.4381], ["Ga", 0.8333, 0.5, 0.4381], ["Ga", 0.0, 0.8333, 0.4381], ["Ga", 1.0, 0.3333, 0.4381], ["N", 0.0, 0.5, 0.4243], ["N", 0.1667, 0.8333, 0.4243], ["N", 0.0, 0.0, 0.4243], ["N", 0.1667, 0.3333, 0.4243], ["N", 0.3333, 0.6667, 0.4243], ["N", 0.3333, 0.1667, 0.4243], ["N", 0.5, 0.5, 0.4243], ["N", 0.6667, 0.8333, 0.4243], ["N", 0.5, 0.0, 0.4243], ["N", 0.6667, 0.3333, 0.4243], ["N", 0.8333, 0.6667, 0.4243], ["N", 0.8333, 0.1667, 0.4243], ["Ga", 0.0, 0.5, 0.382], ["Ga", 0.1667, 0.8333, 0.382], ["Ga", 0.0, 0.0, 0.382], ["Ga", 0.1667, 0.3333, 0.382], ["Ga", 0.3333, 0.6667, 0.382], ["Ga", 0.3333, 0.1667, 0.382], ["Ga", 0.5, 0.5, 0.382], ["Ga", 0.6667, 0.8333, 0.382], ["Ga", 0.5, 0.0, 0.382], ["Ga", 0.6667, 0.3333, 0.382], ["Ga", 0.8333, 0.6667, 0.382], ["Ga", 0.8333, 0.1667, 0.382], ["N", 0.1667, 0.6667, 0.3681], ["N", 0.3333, 1.0, 0.3681], ["N", 0.1667, 0.1667, 0.3681], ["N", 0.3333, 0.5, 0.3681], ["N", 0.5, 0.8333, 0.3681], ["N", 0.5, 0.3333, 0.3681], ["N", 0.6667, 0.6667, 0.3681], ["N", 0.8333, 1.0, 0.3681], ["N", 0.6667, 0.1667, 0.3681], ["N", 0.8333, 0.5, 0.3681], ["N", 0.0, 0.8333, 0.3681], ["N", 1.0, 0.3333, 0.3681], ["H", 0.3333, 1.0, 0.3461], ["H", 0.1667, 0.1667, 0.3461], ["H", 0.3333, 0.5, 0.3461], ["H", 0.5, 0.8333, 0.3461], ["H", 0.6667, 0.6667, 0.3461], ["H", 0.6667, 0.1667, 0.3461], ["H", 0.8333, 0.5, 0.3461], ["H", 0.0, 0.8333, 0.3461], ["H", 1.0, 0.3333, 0.3461], ["Ga", 0.0035, 0.5033, 0.005], ["Ga", 0.1694, 0.8309, 0.0015], ["Ga", 0.9994, 0.002, 0.9997], ["Ga", 0.1717, 0.3331, 0.0022], ["Ga", 0.3357, 0.6626, 0.0007], ["Ga", 0.3381, 0.1663, 0.9984], ["Ga", 0.5045, 0.4975, 0.9982], ["Ga", 0.668, 0.8335, 0.001], ["Ga", 0.496, 0.9933, 0.9978], ["Ga", 0.6676, 0.3347, 0.0005], ["Ga", 0.8352, 0.6633, 0.9993], ["Ga", 0.8345, 0.1634, 0.9996], ["N", 0.1729, 0.6683, 0.016], ["N", 0.3355, 0.0, 0.0134], ["N", 0.17, 0.1648, 0.0137], ["N", 0.3381, 0.4984, 0.0144], ["N", 0.5006, 0.8325, 0.0139], ["N", 0.4995, 0.3313, 0.0143], ["N", 0.6696, 0.6662, 0.0132], ["N", 0.8337, 0.999, 0.0142], ["N", 0.665, 0.1622, 0.0125], ["N", 0.8341, 0.4998, 0.0151], ["N", 0.001, 0.8335, 0.0122], ["N", 0.002, 0.3313, 0.0139], ["Ga", 0.1686, 0.6678, 0.0574], ["Ga", 0.3346, 0.001, 0.0559], ["Ga", 0.1678, 0.1661, 0.0561], ["Ga", 0.3348, 0.5002, 0.0564], ["Ga", 0.5001, 0.8339, 0.0561], ["Ga", 0.4994, 0.3332, 0.056], ["Ga", 0.6666, 0.666, 0.0557], ["Ga", 0.8334, 0.9999, 0.0564], ["Ga", 0.6659, 0.1656, 0.0554], ["Ga", 0.8323, 0.5, 0.057], ["Ga", 0.9997, 0.8332, 0.0557], ["Ga", 0.0001, 0.3321, 0.0566], ["N", 0.0, 0.5, 0.07], ["N", 0.1667, 0.8333, 0.07], ["N", 0.0, 0.0, 0.07], ["N", 0.1667, 0.3333, 0.07], ["N", 0.3333, 0.6667, 0.07], ["N", 0.3333, 0.1667, 0.07], ["N", 0.5, 0.5, 0.07], ["N", 0.6667, 0.8333, 0.07], ["N", 0.5, 0.0, 0.07], ["N", 0.6667, 0.3333, 0.07], ["N", 0.8333, 0.6667, 0.07], ["N", 0.8333, 0.1667, 0.07], ["Ga", 0.0, 0.5, 0.1123], ["Ga", 0.1667, 0.8333, 0.1123], ["Ga", 0.0, 0.0, 0.1123], ["Ga", 0.1667, 0.3333, 0.1123], ["Ga", 0.3333, 0.6667, 0.1123], ["Ga", 0.3333, 0.1667, 0.1123], ["Ga", 0.5, 0.5, 0.1123], ["Ga", 0.6667, 0.8333, 0.1123], ["Ga", 0.5, 0.0, 0.1123], ["Ga", 0.6667, 0.3333, 0.1123], ["Ga", 0.8333, 0.6667, 0.1123], ["Ga", 0.8333, 0.1667, 0.1123], ["N", 0.1667, 0.6667, 0.1261], ["N", 0.3333, 1.0, 0.1261], ["N", 0.1667, 0.1667, 0.1261], ["N", 0.3333, 0.5, 0.1261], ["N", 0.5, 0.8333, 0.1261], ["N", 0.5, 0.3333, 0.1261], ["N", 0.6667, 0.6667, 0.1261], ["N", 0.8333, 1.0, 0.1261], ["N", 0.6667, 0.1667, 0.1261], ["N", 0.8333, 0.5, 0.1261], ["N", 0.0, 0.8333, 0.1261], ["N", 1.0, 0.3333, 0.1261], ["Ga", 0.1667, 0.6667, 0.1684], ["Ga", 0.3333, 1.0, 0.1684], ["Ga", 0.1667, 0.1667, 0.1684], ["Ga", 0.3333, 0.5, 0.1684], ["Ga", 0.5, 0.8333, 0.1684], ["Ga", 0.5, 0.3333, 0.1684], ["Ga", 0.6667, 0.6667, 0.1684], ["Ga", 0.8333, 1.0, 0.1684], ["Ga", 0.6667, 0.1667, 0.1684], ["Ga", 0.8333, 0.5, 0.1684], ["Ga", 0.0, 0.8333, 0.1684], ["Ga", 1.0, 0.3333, 0.1684], ["N", 0.0, 0.5, 0.1823], ["N", 0.1667, 0.8333, 0.1823], ["N", 0.0, 0.0, 0.1823], ["N", 0.1667, 0.3333, 0.1823], ["N", 0.3333, 0.6667, 0.1823], ["N", 0.3333, 0.1667, 0.1823], ["N", 0.5, 0.5, 0.1823], ["N", 0.6667, 0.8333, 0.1823], ["N", 0.5, 0.0, 0.1823], ["N", 0.6667, 0.3333, 0.1823], ["N", 0.8333, 0.6667, 0.1823], ["N", 0.8333, 0.1667, 0.1823], ["Ga", 0.0, 0.5, 0.2246], ["Ga", 0.1667, 0.8333, 0.2246], ["Ga", 0.0, 0.0, 0.2246], ["Ga", 0.1667, 0.3333, 0.2246], ["Ga", 0.3333, 0.6667, 0.2246], ["Ga", 0.3333, 0.1667, 0.2246], ["Ga", 0.5, 0.5, 0.2246], ["Ga", 0.6667, 0.8333, 0.2246], ["Ga", 0.5, 0.0, 0.2246], ["Ga", 0.6667, 0.3333, 0.2246], ["Ga", 0.8333, 0.6667, 0.2246], ["Ga", 0.8333, 0.1667, 0.2246], ["N", 0.1667, 0.6667, 0.2384], ["N", 0.3333, 1.0, 0.2384], ["N", 0.1667, 0.1667, 0.2384], ["N", 0.3333, 0.5, 0.2384], ["N", 0.5, 0.8333, 0.2384], ["N", 0.5, 0.3333, 0.2384], ["N", 0.6667, 0.6667, 0.2384], ["N", 0.8333, 1.0, 0.2384], ["N", 0.6667, 0.1667, 0.2384], ["N", 0.8333, 0.5, 0.2384], ["N", 0.0, 0.8333, 0.2384], ["N", 1.0, 0.3333, 0.2384], ["H", 0.3333, 1.0, 0.2605], ["H", 0.1667, 0.1667, 0.2605], ["H", 0.3333, 0.5, 0.2605], ["H", 0.5, 0.8333, 0.2605], ["H", 0.6667, 0.6667, 0.2605], ["H", 0.6667, 0.1667, 0.2605], ["H", 0.8333, 0.5, 0.2605], ["H", 0.0, 0.8333, 0.2605], ["H", 1.0, 0.3333, 0.2605], ["O", 0.1135, 0.0465, 0.8596], ["Hf", 0.2389, 0.9325, 0.7839], ["Al", 0.0038, 0.5917, 0.7671], ["O", 0.0278, 0.9908, 0.6474], ["Al", 0.1754, 0.6771, 0.6616], ["Al", 0.7869, 0.4876, 0.9356], ["O", 0.092, 0.7694, 0.7563], ["N", 0.0869, 0.26, 0.7589], ["O", 0.5168, 0.7101, 0.9147], ["Al", 0.1725, 0.1678, 0.9462], ["Hf", 0.0233, 0.4331, 0.8811], ["O", 0.4651, 0.0106, 0.7866], ["O", 0.8245, 0.6449, 0.9587], ["O", 0.4, 0.0677, 0.6921], ["N", 0.8534, 0.3871, 0.9153], ["N", 0.6885, 0.5359, 0.9096], ["O", 0.6557, 0.9183, 0.8332], ["Hf", 0.6395, 0.5123, 0.6672], ["N", 0.3351, 0.6518, 0.959], ["Al", 0.2276, 0.6313, 0.8319], ["Al", 0.3456, 0.4921, 0.9441], ["O", 0.2577, 0.7891, 0.8106], ["Al", 0.7289, 0.3367, 0.7287], ["Al", 0.4896, 0.5632, 0.7244], ["N", 0.3308, 0.1574, 0.9556], ["O", 0.5212, 0.5692, 0.6447], ["N", 0.8695, 0.2083, 0.6524], ["Hf", 0.6577, 0.1641, 0.9407], ["Hf", 0.4174, 0.5907, 0.8784], ["O", 0.7285, 0.2248, 0.698], ["Hf", 0.3785, 0.2006, 0.7205], ["N", 0.2385, 0.7478, 0.6994], ["O", 0.4058, 0.6031, 0.6939], ["O", 0.6662, 0.8596, 0.6493], ["Al", 0.3074, 0.9795, 0.9408], ["O", 0.3114, 0.1229, 0.8083], ["Al", 0.5002, 0.7233, 0.6662], ["O", 0.0062, 0.0461, 0.9607], ["O", 0.6579, 0.8368, 0.9603], ["O", 0.9517, 0.3433, 0.7976], ["Al", 0.5943, 0.1729, 0.7732], ["O", 0.2656, 0.0038, 0.7417], ["Hf", 0.8783, 0.1363, 0.7522], ["Hf", 0.4899, 0.2774, 0.83], ["Al", 0.1788, 0.6634, 0.9471], ["O", 0.6563, 0.6403, 0.6995], ["O", 0.0564, 0.5535, 0.8464], ["Al", 0.7297, 0.5745, 0.8711], ["O", 0.3267, 0.4145, 0.9093], ["O", 0.1659, 0.2967, 0.6465], ["N", 0.552, 0.2777, 0.7478], ["O", 0.6257, 0.5824, 0.75], ["O", 0.154, 0.5801, 0.7553], ["O", 0.4723, 0.7493, 0.7942], ["N", 0.9081, 0.7249, 0.8622], ["Hf", 0.8161, 0.6622, 0.7264], ["Al", 0.6296, 0.4465, 0.7698], ["O", 0.4941, 0.3283, 0.6862], ["O", 0.1237, 0.2317, 0.8249], ["Al", 0.1767, 0.3001, 0.7239], ["O", 0.5316, 0.8885, 0.6885], ["O", 0.1393, 0.5621, 0.9152], ["O", 0.1869, 0.337, 0.9598], ["Al", 0.2621, 0.6032, 0.7164], ["N", 0.5196, 0.1022, 0.8488], ["Al", 0.3139, 0.6293, 0.7759], ["O", 0.3264, 0.1693, 0.6441], ["N", 0.8403, 0.173, 0.9581], ["O", 0.7869, 0.4858, 0.6965], ["Al", 0.1737, 0.1493, 0.6622], ["Hf", 0.6641, 0.2181, 0.8775], ["O", 0.1324, 0.4122, 0.7016], ["Hf", 0.6016, 0.7331, 0.821], ["O", 0.3866, 0.6187, 0.7441], ["Al", 0.4962, 0.8092, 0.9447], ["O", 0.9434, 0.6076, 0.8036], ["Al", 0.4811, 0.1876, 0.6615], ["N", 0.9994, 0.8223, 0.7004], ["Al", 0.3908, 0.9137, 0.6778], ["Al", 0.1432, 0.0842, 0.822], ["O", 0.0261, 0.532, 0.9654], ["Al", 0.1069, 0.332, 0.7962], ["Hf", 0.8205, 0.3668, 0.6661], ["O", 0.6671, 0.2898, 0.8028], ["O", 0.3452, 0.7054, 0.6465], ["Hf", 0.6868, 0.6822, 0.9339], ["N", 0.0093, 0.2572, 0.9049], ["O", 0.1155, 0.1069, 0.9109], ["O", 0.8527, 0.868, 0.9122], ["O", 0.232, 0.513, 0.8051], ["N", 0.6616, 0.3395, 0.9601], ["N", 0.8587, 0.0419, 0.7118], ["N", 0.0356, 0.4983, 0.6512], ["Al", 0.0044, 0.8211, 0.6606], ["O", 0.8328, 0.0067, 0.7834], ["O", 0.2075, 0.4468, 0.8657], ["Hf", 0.9903, 0.3622, 0.9406], ["O", 0.5921, 0.6157, 0.8582], ["O", 0.5453, 0.4374, 0.803], ["O", 0.6869, 0.4049, 0.8553], ["O", 0.3759, 0.308, 0.8598], ["O", 0.8389, 0.6734, 0.6471], ["O", 0.5408, 0.218, 0.9122], ["Hf", 0.0348, 0.8959, 0.8897], ["Al", 0.1567, 0.8367, 0.7205], ["N", 0.3966, 0.7236, 0.8519], ["N", 0.6517, 0.3405, 0.6448], ["Hf", 0.858, 0.4095, 0.8217], ["O", 0.8978, 0.8578, 0.746], ["N", 0.8234, 0.5052, 0.7519], ["O", 0.1982, 0.9076, 0.9101], ["N", 0.5038, 0.4924, 0.9569], ["N", 0.1583, 0.1438, 0.7025], ["O", 0.1929, 0.8207, 0.9615], ["O", 0.7814, 0.7465, 0.8059], ["O", 0.7422, 0.2053, 0.7527], ["Hf", 0.1907, 0.2572, 0.8761], ["Al", 0.0656, 0.3541, 0.665], ["O", 0.3617, 0.3774, 0.7289], ["Hf", 0.8813, 0.0642, 0.9234], ["Al", 0.9338, 0.7457, 0.8227], ["Al", 0.894, 0.891, 0.7828], ["O", 0.8532, 0.2939, 0.8569], ["O", 0.4943, 0.0352, 0.6468], ["Hf", 0.7339, 0.0408, 0.6806], ["Hf", 0.4793, 0.9224, 0.8267], ["Al", 0.5051, 0.3261, 0.9402], ["N", 0.0518, 0.9162, 0.8029], ["Al", 0.9869, 0.9781, 0.7135], ["N", 0.1617, 0.8223, 0.6475], ["N", 0.4804, 0.9731, 0.9537], ["O", 0.7084, 0.0827, 0.9056]]}, "structure_after_r2scan": {"lattice_angstrom": [[9.567, 5.524, 0.0], [-9.567, 5.524, 0.0], [0.0, 0.0, 46.257]], "sites_fractional": [["Ga", 0.007, 0.5024, 0.6081], ["Ga", 0.169, 0.8365, 0.6075], ["Ga", 0.001, 0.999, 0.6062], ["Ga", 0.1677, 0.3309, 0.6055], ["Ga", 0.335, 0.674, 0.6062], ["Ga", 0.333, 0.1686, 0.6042], ["Ga", 0.5001, 0.5113, 0.6057], ["Ga", 0.6699, 0.8396, 0.6095], ["Ga", 0.5006, 0.0056, 0.6076], ["Ga", 0.6659, 0.3362, 0.6048], ["Ga", 0.834, 0.669, 0.6053], ["Ga", 0.8388, 0.1741, 0.6109], ["N", 0.1679, 0.6686, 0.5923], ["N", 0.3348, 0.0026, 0.5921], ["N", 0.1655, 0.1658, 0.5917], ["N", 0.3303, 0.503, 0.5931], ["N", 0.5039, 0.8394, 0.5936], ["N", 0.4989, 0.341, 0.5922], ["N", 0.6694, 0.6748, 0.5924], ["N", 0.8358, 0.0056, 0.5949], ["N", 0.6707, 0.169, 0.5935], ["N", 0.8386, 0.5026, 0.5931], ["N", 0.0009, 0.8347, 0.592], ["N", 0.0024, 0.3346, 0.5932], ["Ga", 0.1663, 0.6666, 0.5506], ["Ga", 0.3335, 0.9994, 0.5504], ["Ga", 0.1661, 0.1662, 0.5498], ["Ga", 0.3326, 0.5005, 0.5505], ["Ga", 0.5011, 0.8347, 0.5511], ["Ga", 0.4999, 0.3346, 0.5501], ["Ga", 0.6675, 0.6687, 0.5505], ["Ga", 0.8332, 0.001, 0.5518], ["Ga", 0.6676, 0.1661, 0.5512], ["Ga", 0.835, 0.5007, 0.5507], ["Ga", 0.0006, 0.8336, 0.5504], ["Ga", 0.9993, 0.3331, 0.551], ["N", 0.0, 0.5, 0.5366], ["N", 0.1667, 0.8333, 0.5366], ["N", 0.0, 0.0, 0.5366], ["N", 0.1667, 0.3333, 0.5366], ["N", 0.3333, 0.6667, 0.5366], ["N", 0.3333, 0.1667, 0.5366], ["N", 0.5, 0.5, 0.5366], ["N", 0.6667, 0.8333, 0.5366], ["N", 0.5, 0.0, 0.5366], ["N", 0.6667, 0.3333, 0.5366], ["N", 0.8333, 0.6667, 0.5366], ["N", 0.8333, 0.1667, 0.5366], ["Ga", 0.0, 0.5, 0.4943], ["Ga", 0.1667, 0.8333, 0.4943], ["Ga", 0.0, 0.0, 0.4943], ["Ga", 0.1667, 0.3333, 0.4943], ["Ga", 0.3333, 0.6667, 0.4943], ["Ga", 0.3333, 0.1667, 0.4943], ["Ga", 0.5, 0.5, 0.4943], ["Ga", 0.6667, 0.8333, 0.4943], ["Ga", 0.5, 0.0, 0.4943], ["Ga", 0.6667, 0.3333, 0.4943], ["Ga", 0.8333, 0.6667, 0.4943], ["Ga", 0.8333, 0.1667, 0.4943], ["N", 0.1667, 0.6667, 0.4804], ["N", 0.3333, 1.0, 0.4804], ["N", 0.1667, 0.1667, 0.4804], ["N", 0.3333, 0.5, 0.4804], ["N", 0.5, 0.8333, 0.4804], ["N", 0.5, 0.3333, 0.4804], ["N", 0.6667, 0.6667, 0.4804], ["N", 0.8333, 1.0, 0.4804], ["N", 0.6667, 0.1667, 0.4804], ["N", 0.8333, 0.5, 0.4804], ["N", 0.0, 0.8333, 0.4804], ["N", 1.0, 0.3333, 0.4804], ["Ga", 0.1667, 0.6667, 0.4381], ["Ga", 0.3333, 1.0, 0.4381], ["Ga", 0.1667, 0.1667, 0.4381], ["Ga", 0.3333, 0.5, 0.4381], ["Ga", 0.5, 0.8333, 0.4381], ["Ga", 0.5, 0.3333, 0.4381], ["Ga", 0.6667, 0.6667, 0.4381], ["Ga", 0.8333, 1.0, 0.4381], ["Ga", 0.6667, 0.1667, 0.4381], ["Ga", 0.8333, 0.5, 0.4381], ["Ga", 0.0, 0.8333, 0.4381], ["Ga", 1.0, 0.3333, 0.4381], ["N", 0.0, 0.5, 0.4243], ["N", 0.1667, 0.8333, 0.4243], ["N", 0.0, 0.0, 0.4243], ["N", 0.1667, 0.3333, 0.4243], ["N", 0.3333, 0.6667, 0.4243], ["N", 0.3333, 0.1667, 0.4243], ["N", 0.5, 0.5, 0.4243], ["N", 0.6667, 0.8333, 0.4243], ["N", 0.5, 0.0, 0.4243], ["N", 0.6667, 0.3333, 0.4243], ["N", 0.8333, 0.6667, 0.4243], ["N", 0.8333, 0.1667, 0.4243], ["Ga", 0.0, 0.5, 0.382], ["Ga", 0.1667, 0.8333, 0.382], ["Ga", 0.0, 0.0, 0.382], ["Ga", 0.1667, 0.3333, 0.382], ["Ga", 0.3333, 0.6667, 0.382], ["Ga", 0.3333, 0.1667, 0.382], ["Ga", 0.5, 0.5, 0.382], ["Ga", 0.6667, 0.8333, 0.382], ["Ga", 0.5, 0.0, 0.382], ["Ga", 0.6667, 0.3333, 0.382], ["Ga", 0.8333, 0.6667, 0.382], ["Ga", 0.8333, 0.1667, 0.382], ["N", 0.1667, 0.6667, 0.3681], ["N", 0.3333, 1.0, 0.3681], ["N", 0.1667, 0.1667, 0.3681], ["N", 0.3333, 0.5, 0.3681], ["N", 0.5, 0.8333, 0.3681], ["N", 0.5, 0.3333, 0.3681], ["N", 0.6667, 0.6667, 0.3681], ["N", 0.8333, 1.0, 0.3681], ["N", 0.6667, 0.1667, 0.3681], ["N", 0.8333, 0.5, 0.3681], ["N", 0.0, 0.8333, 0.3681], ["N", 1.0, 0.3333, 0.3681], ["H", 0.3333, 1.0, 0.3461], ["H", 0.1667, 0.1667, 0.3461], ["H", 0.3333, 0.5, 0.3461], ["H", 0.5, 0.8333, 0.3461], ["H", 0.6667, 0.6667, 0.3461], ["H", 0.6667, 0.1667, 0.3461], ["H", 0.8333, 0.5, 0.3461], ["H", 0.0, 0.8333, 0.3461], ["H", 1.0, 0.3333, 0.3461], ["Ga", 0.0001, 0.5017, 0.0047], ["Ga", 0.1663, 0.8288, 0.0008], ["Ga", 0.9967, 0.0002, 0.9993], ["Ga", 0.1682, 0.3302, 0.0019], ["Ga", 0.3311, 0.6599, 0.0003], ["Ga", 0.3345, 0.1644, 0.9971], ["Ga", 0.4999, 0.4945, 0.998], ["Ga", 0.6648, 0.8305, 0.0008], ["Ga", 0.4914, 0.9895, 0.9974], ["Ga", 0.6626, 0.3315, 1.0], ["Ga", 0.8319, 0.6609, 0.9988], ["Ga", 0.8303, 0.1602, 0.9992], ["N", 0.1695, 0.6667, 0.0158], ["N", 0.3321, 0.9983, 0.013], ["N", 0.1672, 0.1628, 0.0135], ["N", 0.334, 0.4962, 0.0143], ["N", 0.4973, 0.8295, 0.0137], ["N", 0.4954, 0.3286, 0.014], ["N", 0.6667, 0.6638, 0.013], ["N", 0.8308, 0.9963, 0.0141], ["N", 0.6614, 0.1595, 0.0125], ["N", 0.8305, 0.4975, 0.0148], ["N", 0.9981, 0.8314, 0.012], ["N", 0.9989, 0.3294, 0.0136], ["Ga", 0.1683, 0.6677, 0.0572], ["Ga", 0.3342, 0.001, 0.0555], ["Ga", 0.1677, 0.1659, 0.0558], ["Ga", 0.3343, 0.5, 0.0562], ["Ga", 0.4996, 0.8336, 0.0559], ["Ga", 0.4986, 0.3326, 0.0557], ["Ga", 0.6663, 0.6657, 0.0555], ["Ga", 0.8331, 0.9996, 0.0562], ["Ga", 0.6653, 0.1652, 0.0552], ["Ga", 0.8317, 0.4998, 0.0567], ["Ga", 0.9994, 0.833, 0.0554], ["Ga", 0.9997, 0.3319, 0.0564], ["N", 0.0, 0.5, 0.07], ["N", 0.1667, 0.8333, 0.07], ["N", 0.0, 0.0, 0.07], ["N", 0.1667, 0.3333, 0.07], ["N", 0.3333, 0.6667, 0.07], ["N", 0.3333, 0.1667, 0.07], ["N", 0.5, 0.5, 0.07], ["N", 0.6667, 0.8333, 0.07], ["N", 0.5, 0.0, 0.07], ["N", 0.6667, 0.3333, 0.07], ["N", 0.8333, 0.6667, 0.07], ["N", 0.8333, 0.1667, 0.07], ["Ga", 0.0, 0.5, 0.1123], ["Ga", 0.1667, 0.8333, 0.1123], ["Ga", 0.0, 0.0, 0.1123], ["Ga", 0.1667, 0.3333, 0.1123], ["Ga", 0.3333, 0.6667, 0.1123], ["Ga", 0.3333, 0.1667, 0.1123], ["Ga", 0.5, 0.5, 0.1123], ["Ga", 0.6667, 0.8333, 0.1123], ["Ga", 0.5, 0.0, 0.1123], ["Ga", 0.6667, 0.3333, 0.1123], ["Ga", 0.8333, 0.6667, 0.1123], ["Ga", 0.8333, 0.1667, 0.1123], ["N", 0.1667, 0.6667, 0.1261], ["N", 0.3333, 1.0, 0.1261], ["N", 0.1667, 0.1667, 0.1261], ["N", 0.3333, 0.5, 0.1261], ["N", 0.5, 0.8333, 0.1261], ["N", 0.5, 0.3333, 0.1261], ["N", 0.6667, 0.6667, 0.1261], ["N", 0.8333, 1.0, 0.1261], ["N", 0.6667, 0.1667, 0.1261], ["N", 0.8333, 0.5, 0.1261], ["N", 0.0, 0.8333, 0.1261], ["N", 1.0, 0.3333, 0.1261], ["Ga", 0.1667, 0.6667, 0.1684], ["Ga", 0.3333, 1.0, 0.1684], ["Ga", 0.1667, 0.1667, 0.1684], ["Ga", 0.3333, 0.5, 0.1684], ["Ga", 0.5, 0.8333, 0.1684], ["Ga", 0.5, 0.3333, 0.1684], ["Ga", 0.6667, 0.6667, 0.1684], ["Ga", 0.8333, 1.0, 0.1684], ["Ga", 0.6667, 0.1667, 0.1684], ["Ga", 0.8333, 0.5, 0.1684], ["Ga", 0.0, 0.8333, 0.1684], ["Ga", 1.0, 0.3333, 0.1684], ["N", 0.0, 0.5, 0.1823], ["N", 0.1667, 0.8333, 0.1823], ["N", 0.0, 0.0, 0.1823], ["N", 0.1667, 0.3333, 0.1823], ["N", 0.3333, 0.6667, 0.1823], ["N", 0.3333, 0.1667, 0.1823], ["N", 0.5, 0.5, 0.1823], ["N", 0.6667, 0.8333, 0.1823], ["N", 0.5, 0.0, 0.1823], ["N", 0.6667, 0.3333, 0.1823], ["N", 0.8333, 0.6667, 0.1823], ["N", 0.8333, 0.1667, 0.1823], ["Ga", 0.0, 0.5, 0.2246], ["Ga", 0.1667, 0.8333, 0.2246], ["Ga", 0.0, 0.0, 0.2246], ["Ga", 0.1667, 0.3333, 0.2246], ["Ga", 0.3333, 0.6667, 0.2246], ["Ga", 0.3333, 0.1667, 0.2246], ["Ga", 0.5, 0.5, 0.2246], ["Ga", 0.6667, 0.8333, 0.2246], ["Ga", 0.5, 0.0, 0.2246], ["Ga", 0.6667, 0.3333, 0.2246], ["Ga", 0.8333, 0.6667, 0.2246], ["Ga", 0.8333, 0.1667, 0.2246], ["N", 0.1667, 0.6667, 0.2384], ["N", 0.3333, 1.0, 0.2384], ["N", 0.1667, 0.1667, 0.2384], ["N", 0.3333, 0.5, 0.2384], ["N", 0.5, 0.8333, 0.2384], ["N", 0.5, 0.3333, 0.2384], ["N", 0.6667, 0.6667, 0.2384], ["N", 0.8333, 1.0, 0.2384], ["N", 0.6667, 0.1667, 0.2384], ["N", 0.8333, 0.5, 0.2384], ["N", 0.0, 0.8333, 0.2384], ["N", 1.0, 0.3333, 0.2384], ["H", 0.3333, 1.0, 0.2605], ["H", 0.1667, 0.1667, 0.2605], ["H", 0.3333, 0.5, 0.2605], ["H", 0.5, 0.8333, 0.2605], ["H", 0.6667, 0.6667, 0.2605], ["H", 0.6667, 0.1667, 0.2605], ["H", 0.8333, 0.5, 0.2605], ["H", 0.0, 0.8333, 0.2605], ["H", 1.0, 0.3333, 0.2605], ["O", 0.0935, 0.0225, 0.859], ["Hf", 0.2216, 0.9055, 0.7825], ["Al", 0.9829, 0.5711, 0.7657], ["O", 0.0248, 0.9882, 0.6466], ["Al", 0.167, 0.6706, 0.6616], ["Al", 0.7813, 0.4797, 0.9362], ["O", 0.0653, 0.7477, 0.7544], ["N", 0.0701, 0.2304, 0.7582], ["O", 0.5075, 0.7012, 0.9145], ["Al", 0.1646, 0.1614, 0.9444], ["Hf", 0.9989, 0.4157, 0.8819], ["O", 0.4428, 0.9822, 0.7866], ["O", 0.8171, 0.6391, 0.9582], ["O", 0.3902, 0.063, 0.6922], ["N", 0.8475, 0.3806, 0.916], ["N", 0.662, 0.5087, 0.9112], ["O", 0.6387, 0.8955, 0.8349], ["Hf", 0.633, 0.5128, 0.6677], ["N", 0.327, 0.6461, 0.9587], ["Al", 0.2072, 0.5705, 0.8347], ["Al", 0.3365, 0.4858, 0.9438], ["O", 0.242, 0.7437, 0.8024], ["Al", 0.7062, 0.3041, 0.7326], ["Al", 0.472, 0.5573, 0.726], ["N", 0.3238, 0.1525, 0.9543], ["O", 0.5134, 0.5668, 0.6447], ["N", 0.86, 0.2033, 0.653], ["Hf", 0.6501, 0.1576, 0.9403], ["Hf", 0.4051, 0.5739, 0.8792], ["O", 0.7216, 0.2274, 0.6992], ["Hf", 0.3635, 0.191, 0.7208], ["N", 0.226, 0.7398, 0.6994], ["O", 0.3934, 0.5981, 0.6949], ["O", 0.6569, 0.8572, 0.6497], ["Al", 0.3012, 0.9743, 0.9398], ["O", 0.2949, 0.0997, 0.8079], ["Al", 0.49, 0.7194, 0.6674], ["O", 0.0005, 0.0398, 0.9602], ["O", 0.6506, 0.8272, 0.9601], ["O", 0.9314, 0.3071, 0.7967], ["Al", 0.569, 0.1461, 0.7748], ["O", 0.2483, 0.9868, 0.7414], ["Hf", 0.8599, 0.1117, 0.7544], ["Hf", 0.4705, 0.2546, 0.8297], ["Al", 0.1705, 0.6568, 0.9461], ["O", 0.6438, 0.6368, 0.7], ["O", 0.0351, 0.5245, 0.8451], ["Al", 0.7087, 0.5464, 0.872], ["O", 0.3133, 0.4049, 0.9093], ["O", 0.1566, 0.2911, 0.6462], ["N", 0.5307, 0.2552, 0.7497], ["O", 0.6103, 0.5684, 0.75], ["O", 0.1298, 0.5572, 0.7539], ["O", 0.4651, 0.7264, 0.7952], ["N", 0.8901, 0.6986, 0.8632], ["Hf", 0.8033, 0.6508, 0.7257], ["Al", 0.6105, 0.4305, 0.7692], ["O", 0.4928, 0.3248, 0.6878], ["O", 0.1087, 0.2075, 0.8247], ["Al", 0.1608, 0.2882, 0.7237], ["O", 0.52, 0.8837, 0.6889], ["O", 0.132, 0.5507, 0.9148], ["O", 0.1779, 0.3302, 0.9596], ["Al", 0.2447, 0.5936, 0.7177], ["N", 0.4944, 0.0709, 0.8484], ["Al", 0.2911, 0.6273, 0.778], ["O", 0.3237, 0.1706, 0.6444], ["N", 0.8333, 0.1646, 0.9578], ["O", 0.7979, 0.5123, 0.6923], ["Al", 0.1677, 0.1457, 0.6621], ["Hf", 0.64, 0.1872, 0.8761], ["O", 0.1188, 0.4013, 0.7015], ["Hf", 0.5923, 0.7122, 0.8217], ["O", 0.3699, 0.6159, 0.7457], ["Al", 0.4894, 0.8026, 0.9445], ["O", 0.9198, 0.5769, 0.8027], ["Al", 0.4769, 0.1863, 0.6624], ["N", 0.9869, 0.8174, 0.6997], ["Al", 0.3788, 0.9081, 0.678], ["Al", 0.1269, 0.0578, 0.8215], ["O", 0.0192, 0.5265, 0.9651], ["Al", 0.093, 0.3055, 0.7948], ["Hf", 0.8159, 0.371, 0.6677], ["O", 0.6473, 0.2604, 0.8043], ["O", 0.338, 0.7016, 0.6466], ["Hf", 0.6761, 0.6722, 0.9334], ["N", 0.9998, 0.2473, 0.9052], ["O", 0.1002, 0.0919, 0.9097], ["O", 0.8409, 0.8529, 0.912], ["O", 0.2172, 0.4836, 0.8033], ["N", 0.6532, 0.3324, 0.9598], ["N", 0.8451, 0.0323, 0.7123], ["N", 0.0292, 0.4922, 0.6505], ["Al", 0.9963, 0.8172, 0.6602], ["O", 0.8202, 0.9832, 0.7856], ["O", 0.1913, 0.432, 0.8634], ["Hf", 0.9868, 0.3533, 0.9413], ["O", 0.5769, 0.5941, 0.8592], ["O", 0.5312, 0.4167, 0.8032], ["O", 0.6625, 0.3763, 0.8565], ["O", 0.3565, 0.2869, 0.8599], ["O", 0.8301, 0.6767, 0.6456], ["O", 0.5295, 0.2001, 0.9118], ["Hf", 0.0201, 0.876, 0.8893], ["Al", 0.1385, 0.8241, 0.7197], ["N", 0.3746, 0.6967, 0.8518], ["N", 0.6477, 0.3392, 0.6453], ["Hf", 0.8422, 0.3788, 0.8207], ["O", 0.8852, 0.8467, 0.746], ["N", 0.8015, 0.4815, 0.7501], ["O", 0.1887, 0.8945, 0.9094], ["N", 0.4948, 0.4875, 0.957], ["N", 0.1483, 0.1358, 0.702], ["O", 0.1866, 0.8153, 0.9609], ["O", 0.7678, 0.721, 0.8059], ["O", 0.7149, 0.1716, 0.7543], ["Hf", 0.1698, 0.2367, 0.8735], ["Al", 0.0534, 0.3447, 0.665], ["O", 0.347, 0.3689, 0.7292], ["Hf", 0.8711, 0.0521, 0.9232], ["Al", 0.9166, 0.716, 0.8231], ["Al", 0.8807, 0.8673, 0.7832], ["O", 0.834, 0.2701, 0.8573], ["O", 0.488, 0.0331, 0.6472], ["Hf", 0.7229, 0.0354, 0.6811], ["Hf", 0.4595, 0.8892, 0.8264], ["Al", 0.5053, 0.3299, 0.9375], ["N", 0.0374, 0.8873, 0.8034], ["Al", 0.9757, 0.9709, 0.7138], ["N", 0.155, 0.8175, 0.6475], ["N", 0.4737, 0.966, 0.9538], ["O", 0.6972, 0.0659, 0.9062]]}, "definitions": "The barrier for holes is the channel's valence edge less the insulator's, and that for electrons is the insulator's conduction edge less the channel's. By our own rule, the glass's valence edge passes over one filled level for every 20 anions, which in oxides usually puts it 0.2 to 0.7 eV under the highest, and with nitrogen can put it further. Its conduction edge passes over up to as many empty levels that are spread over fewer than ten atoms.", "run_times": ["r²SCAN and HSE06 on the channel's crystal (4 atoms): 11 s on 16 vCPUs (Intel Xeon).", "melt, quench and vibrations of the glass with PET-MAD, 6 runs (119 atoms): 1,977 to 2,906 s each on 4 vCPUs (AMD EPYC).", "r²SCAN relaxation of the glass in the DFT code, 6 runs (119 atoms): 274 to 944 s each on 16 vCPUs (Intel Xeon).", "levels of the glass in the DFT code, once with HSE06 and twice with dielectric-dependent PBE0, 6 runs (119 atoms): 588 to 888 s each on 16 vCPUs (Intel Xeon).", "melt and quench of the insulator on the channel with PET-MAD, 10 runs (300 atoms): 1,550 to 3,020 s each on 16 vCPUs (AMD EPYC).", "r²SCAN relaxation of the stack in the DFT code, 10 runs (390 atoms): 512 to 1,685 s each on 16 vCPUs (Intel Xeon)."]}